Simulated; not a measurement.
{"fragment": "MoF6", "formula": "MoF6", "covered_by": "B*, 18 in the cell, or 16.2 a nm²", "face": "Mo(321)", "about": "Part of a network of reactions for the thermal atomic layer deposition of Mo on itself. The slab was cut from the crystal at rev-vdW-DF2's lattice (a = 3.149 Å), and is 8.2 Å thick, with its lowest 45% of atoms held. It has narrow (110) terraces, between close-packed steps. In rev-vdW-DF2's tests of this slab with Cl, CO and an adatom, a finer k-mesh than the energies' moved an energy of adsorption by up to 0.02 eV (0.9%), a wider cell (where the site was the same) by 0.010 eV (0.5%), and more held layers by 0.007 eV (0.4%), where the percentages are of those energies' mean size.", "method": "Plane-wave PAW DFT in our DFT code. rev-vdW-DF2 made the structures and vibrations, from starts that learned potentials proposed, and r²SCAN+rVV10, optB88-vdW and RPBE are single points on those structures. optB88-vdW is close kin to rev-vdW-DF2, so their agreement shows little. RPBE has no dispersion, so it binds large fragments too weakly, to the slab and to each other. A star marks what is adsorbed. Energies are electronic, with no zero-point energy unless they say so. PET-MAD ran with D3 dispersion. The slab is Mo66, with its lowest 30 atoms held, in a cell of 1.11 nm² by 27.5 Å, with a dipole correction. Its k-mesh is 2×2 shifted for structures and 3×3 for energies, which are extrapolated from a Gaussian smearing of 0.2 eV. Each energy had a search for lower electronic states. rev-vdW-DF2's also tested for a magnet, and the other methods have spin only where it found one. In a bond or a structure the slab's atoms are marked (s) and the layer's (l), and z is from the slab's highest atom under the layer alone. Atoms count as bonded within 1.22 times the sum of their covalent radii plus 0.1 Å, and hollows of different stacking aren't told apart. Wavenumbers are with the slab held still, so by the reduced mass the stretch of a bond to one of its atoms is too low, by up to about half where that atom is much the lighter. The layer is held still too, so the stretch of a heavy atom's bond to one of its light atoms can be several times too low. The layer serves as the surface. Its atoms stay near their places in the lowest arrangement found in which all touch the slab, and none of the slab's moves by over about 1.8 Å. Each energy is taken against that layer alone. Whatever the equation names is added to the whole layer. Whether such a layer would form, or last at a process's temperature, isn't tested here.", "the_layer_alone_in_rev-vdW-DF2": {"copies_by_their_bonds": {"B to 3 Mo": 10, "B to 4 Mo": 6, "B to 5 Mo": 2}, "contacts_of_bonding_length_between_copies": {"B–B": 26}, "it_rebuilds_the_face": "It moves atoms of the slab by up to about 1.2 Å."}, "known_errors": ["Against 9 binding energies of H, O and small molecules on Ru, Rh and Ir, derived from measurements, the mean absolute error was 0.33 eV (29% of the mean size) in rev-vdW-DF2, 0.49 (43%) in r²SCAN+rVV10, 0.33 (29%) in optB88-vdW and 0.29 (25%) in RPBE. In rev-vdW-DF2, all of them were too strong. RPBE's error is mostly that of NH₃ and two alkanes, which it binds too weakly or not at all. In rev-vdW-DF2, 7 differences between them of over 0.2 eV (0.61 on average) were 25% off, and 100% had the right sign. So rev-vdW-DF2 missed our pass mark (0.2 eV and 25%, with differences under 50% off and 85% right in sign). Trends between faces are barely tested. No measured case had a halogen, a precursor or a large ligand, or was on Mo or a compound.", "In all 26 whole reactions that were checked against tabulated enthalpies (of metal halides, carbonyls and RuO₄), all four methods put the way from the gaseous precursor to the film too far uphill, by a mean 1.6 to 1.9 eV a molecule (47% to 57% of the mean size). Their spread doesn't show this error, and how it's shared among the steps is unknown.", "That check is of clean faces. Among spectators only two values were checked, water's binding among O on Ru and CO's barrier to burning among O on Rh (with 0.44 of a layer, against the measured 0.5), and the mean absolute error was 0.18 eV (20% of the mean size) in rev-vdW-DF2, 0.33 (37%) in r²SCAN+rVV10, 0.18 (21%) in optB88-vdW and 0.27 (30%) in RPBE. These are too few for a pass.", "A lower arrangement may exist. A fragment that is no step's reactant has seldom had such a start.", "Of 161 random states and tops on covered faces, a search twice as long from another seed found one lower by over 0.1 eV for 29 (18%), by 1.12 eV at most, and only a higher one for 25. It found one for 1 of the 2 that had none.", "In 14 random cases with no spin in the narrower cells, VASP's r²SCAN+rVV10 gave the saddles' heights over their two ends within 0.008 eV of this program's on average (1.0% of their mean size), and 0.04 eV at worst."], "search": "The learned potential PET-MAD relaxed 112 starts, and then 96 changes to the lowest. The starts brought the free molecule down onto the layer, so a lower form may lie behind a barrier. Another learned potential relaxed the lowest again, with more starts. DFT relaxed 5 of the proposed structures.", "reaction": "MoF6(g) → MoF6*", "its_energy_eV": {"covered": {"rev-vdW-DF2": -2.0, "r²SCAN+rVV10": -2.58, "optB88-vdW": -2.25, "RPBE": -1.08, "range": "1.50 eV, 76% of their mean size (0.58 eV without RPBE)", "signs": "agree"}}, "in_rev-vdW-DF2": {"bonded": "F to 1 B; F to 1 Mo (×2)", "bonds_to_the_slab_Å": {"F5–B(l)": [1.47], "F6–Mo(s)": [2.19], "F7–Mo(s)": [2.18]}, "own_bonds_Å": {"Mo1–F2": 1.85, "Mo1–F3": 1.86, "Mo1–F4": 1.87, "Mo1–F5": 2.18, "Mo1–F6": 1.99, "Mo1–F7": 2.01}, "bader_charge_e": -1.29, "bader_charges_e": {"Mo1": 2.57, "F2": -0.56, "F3": -0.56, "F4": -0.57, "F5": -0.8, "F6": -0.68, "F7": -0.69}, "work_function_eV": {"the_layer_alone": 5.0, "with_it": 5.81}, "moment_of_the_cell_μB": 1.48, "structure_Å": "Mo1 0.00 0.00 3.05; F2 -0.72 1.39 4.03; F3 1.29 -0.68 4.21; F4 -1.23 -1.34 3.51; F5 1.40 1.46 2.25; F6 0.82 -1.03 1.56; F7 -1.11 0.66 1.51; B(l) 1.56 1.65 0.80; Mo(s) 1.51 -0.43 -0.42; Mo(s) -0.50 1.45 -0.43"}, "notes": ["On the clean face it relaxed to MoF4* + 2 F*."], "run_times": ["a search for a fragment's layers with the learned potential PET-MAD (92 atoms): 2,033 s on 16 vCPUs (AMD EPYC).", "anneals by molecular dynamics, and relaxations with a learned potential, and not DFT (84 atoms): 122 s on one shared H100.", "relaxations with a learned potential, and not DFT, 2 runs (84 to 91 atoms): 2 to 17 s each on one shared H100.", "rev-vdW-DF2 relaxation of a slab in our DFT code, 10 runs (84 to 91 atoms): 94 to 466 s each on 16 vCPUs (AMD EPYC, Intel Xeon).", "rev-vdW-DF2 single point on a slab in our DFT code, with a search for lower electronic states, 4 runs (84 to 91 atoms): 67 to 1,963 s each on 16 vCPUs (Intel Xeon).", "a search for a fragment's poses with the learned potential PET-MAD (91 atoms): 730 s on 16 vCPUs (AMD EPYC).", "r²SCAN+rVV10 single point on a slab in our DFT code, with a search for lower electronic states, 2 runs (84 to 91 atoms): 250 to 3,581 s each on 16 vCPUs (AMD EPYC).", "optB88-vdW single point on a slab in our DFT code, with a search for lower electronic states, 2 runs (84 to 91 atoms): 102 to 432 s each on 16 vCPUs (AMD EPYC).", "RPBE single point on a slab in our DFT code, with a search for lower electronic states, 2 runs (84 to 91 atoms): 118 to 1,060 s each on 16 vCPUs (Intel Xeon).", "rev-vdW-DF2 force constants of an adsorbate by finite differences in our DFT code, 2 runs (91 atoms): 919 to 999 s each on 16 vCPUs (AMD EPYC, Intel Xeon)."]}